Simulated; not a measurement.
{"formula": "Sr3Ir2Ge4", "space_group": "C2/m", "property": "Bader charges", "method": {"name": "r²SCAN, with Bader's analysis of the density", "program": "our DFT code", "known_error": "In our tests on over 100 crystals, our DFT code's and VASP's mean charges of an element differed by 0.01 e in the median, and by about 0.3 e at most, in perchlorates, where our DFT code's match a calculation with all the electrons."}, "notes": ["Sites are numbered by element in the order of the structure's list, and are given only where an element's atoms differ by 0.05 e or more.", "A Bader charge is not an oxidation state: in a salt it's usually smaller, and in an alloy it also counts how the atoms share the space.", "Our own script averages the atoms' charges, and gives any maximum of the density on a bond between two like atoms of a non-metal or metalloid to those atoms.", "Electrons between the atoms, as in an electride, count as an atom's unless the density has a maximum there.", "The values leave out spin–orbit coupling."], "structure": {"cell": {"a": 12.059, "b": 4.093, "c": 8.986, "beta": 97.14}, "sites": [["Sr", "2a", 0, 0, 0], ["Sr", "4i", 0.3355, 0, 0.3429], ["Ir", "4i", 0.387, 0, 0.7239], ["Ge", "4i", 0.0581, 0, 0.3769], ["Ge", "4i", 0.2743, 0, 0.9281]], "relaxed_in": "r²SCAN", "starting_structure": "a calculated one from the Alexandria database"}, "values": {"mean_charges_e": {"Sr": 1.42, "Ir": -1.36, "Ge": -0.38}, "charges_of_unlike_sites_e": {"Ge1": -0.26, "Ge2": -0.51}, "mean_basin_volumes_Å3": {"Sr": 19.5, "Ir": 30.9, "Ge": 25.0}}, "ground_state": {"method": "r²SCAN", "program": "our DFT code", "energy_above_hull_meV_per_atom": 76, "magnetic_order": "none"}, "run_times": {"this_property": ["Our DFT code, r²SCAN single point with Bader charges (9 atoms, 432 k-points): 12 s on 16 vCPUs (AMD EPYC)."]}}